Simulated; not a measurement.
{"formula": "Na2CaP2S6·8H2O", "space_group": "C2/c", "property": "point defect", "of": {"defect": "P vacancy"}, "method": {"name": "r²SCAN+rVV10 supercell at one k-point, searched from several starting structures in PBEsol, corrected for its size, and set against HSE06's band edges", "program": "VASP 6.6.1, with our DFT code for the band edges and the permittivity, and pydefect 0.10.1 for the correction"}, "notes": ["Charges from +3 to −3 were calculated, in a supercell of 70 atoms whose images lie 8.6 Å apart. There, at one mean-value k-point, away from Γ, VASP relaxed 21 defect structures with PBEsol, and then, with r²SCAN+rVV10, the best at each charge that the defect held. A relaxation stops, often at its first step in the second functional, once it is predicted to gain under 4 meV more in the first or 8 meV in the second, and that gain is counted. One that runs out of steps may have up to 50 meV left. The size correction (after Kumagai and Oba) uses a static permittivity of 5.4 to 5.9 by axis.", "The remaining notes are on the crystal's structure and ground state.", "The gap in r²SCAN+rVV10 is typically 20 to 30% too narrow, by our tests."], "caution": "Some of these results are doubtful; see the notes after them.", "structure": {"cell": {"a": 14.459, "b": 9.22, "c": 14.057, "beta": 115.59}, "sites": [["Na", "4c", 0.25, 0.25, 0], ["Na", "4e", 0, 0.1712, 0.25], ["Ca", "4e", 0, 0.7468, 0.25], ["H", "8f", 0.0384, 0.3098, 0.9726], ["H", "8f", 0.0535, 0.0218, 0.9197], ["H", "8f", 0.065, 0.0359, 0.6279], ["H", "8f", 0.0838, 0.4404, 0.9403], ["H", "8f", 0.145, 0.5026, 0.7994], ["H", "8f", 0.1375, 0.4378, 0.6971], ["H", "8f", 0.199, 0.0685, 0.8273], ["H", "8f", 0.2173, 0.215, 0.7826], ["P", "8f", 0.1999, 0.2368, 0.5426], ["O", "8f", 0.0074, 0.0422, 0.6469], ["O", "8f", 0.0818, 0.3335, 0.937], ["O", "8f", 0.0952, 0.4597, 0.7338], ["O", "8f", 0.1831, 0.1727, 0.8232], ["S", "8f", 0.0642, 0.326, 0.4471], ["S", "8f", 0.1885, 0.0209, 0.5653], ["S", "8f", 0.2222, 0.1633, 0.316]], "relaxed_in": "r²SCAN+rVV10", "starting_structure": "a measured one from the Crystallography Open Database"}, "values": {"stable_charges": null, "transition_levels": null, "formation_energy_with_fermi_level_at_valence_band_top_eV": null, "formation_energy_with_fermi_level_in_mid_gap_eV": null}, "ground_state": {"method": "r²SCAN+rVV10", "program": "our DFT code", "energy_above_hull_meV_per_atom": 12, "magnetic_order": "none"}, "notes_on_the_results": {"notes": ["The band edges are HSE06's, by our DFT code, 4.5 eV apart. Aligned by the mean electrostatic potential, HSE06's valence-band top lies 0.42 eV below r²SCAN+rVV10's, and its conduction-band bottom 0.34 eV above r²SCAN+rVV10's, whose gap is 3.71 eV with the supercell's settings. Unless it is said below, a deep level stays put while those edges move, so its depth changes by that edge's shift.", "The defect's levels aren't settled, since at a charge of +3 and −2 the whole cell rearranged. Started from the same rearrangement, the perfect supercell gains nothing that matters in PBEsol, so the rearrangement is the defect's own, and reaches too far for this cell.", "The study goes on without counting those runs of the defect, so none of the numbers below is settled. That leaves no calculated state at a charge of +3 and −2, though one there may be stable. It may lie far lower, so any formation energy below may be far too high, and any charge beyond those that were calculated is a guess. As the Fermi level rises through the gap, the defect's charge goes from +1 to −1, then −3. (+1/−1) lies 2.40 eV above the valence-band top and 2.08 eV below the conduction-band bottom. It takes more than one electron at once, but there the charge 0 lies 0.05 eV higher, so near that a negative U isn't shown. (−1/−3) isn't settled: at a charge of −2, a state that holds its hole may be missing. Whatever that state's energy, the charges −1 and −3 cross 3.48 eV above the valence-band top and 0.99 eV below the conduction-band bottom. The charge of −1 may not be stable at all, since the state at a charge of −2 may lie lower.", "At a charge of +1, one S atom nearby moves 1.9 Å, into the empty site, and then has 2 S at 2.03 Å and 1 P at 2.27 Å. At a charge of −1, one S atom nearby moves 1.3 Å, and then has 1 P at 2.06 Å and 2 H at 2.18 to 2.24 Å, while 2 other S atoms move 0.7 to 0.8 Å, and 4 atoms have between them formed 1 P–S bond of 2.06 Å and 1 S–S bond of 2.11 Å. At a charge of −3, one S atom nearby moves 1.2 Å away from the site, and then has 5 H at 1.92 to 2.30 Å, while 3 other S atoms move 0.7 to 0.9 Å, and one P and one S have formed a bond of 2.01 Å.", "Formation energy, not settled: 2.63 eV with the Fermi level in mid-gap (0.39 eV at the valence-band top and −1.27 eV at the conduction-band bottom), with a chemical potential, counted from the element at 0 K, of −0.56 eV for P, in equilibrium with solid CaHPO₄ from the Materials Project, solid Na₂HPO₄ from the Materials Project, solid Ca₅(PO₄)₃(OH) from the Materials Project and solid Na₂HPO₄·H₂O from the Materials Project. By these energies the crystal can't form from H₂ and O₂ at 1000 K and 1 bar (−0.71 eV for H and −1.10 eV for O), so, of the growths that its competing phases allow, the one that needs the least of those gases is taken, whether or not it is the best. Under the conditions that favour it least, it costs 0.10 eV more. Where the energy is below zero, the defect would form until it had moved the Fermi level. These energies put the crystal 12 meV per atom above its competing phases of other formulas, which is within the functional's error, so it is taken as level with them, which narrows the chemical potentials' range or fixes them.", "At a charge of −1 the defect can capture a hole from the valence-band top, which frees 2.35 eV. Its luminescence isn't settled, since its levels aren't, so these numbers are only for information. The atoms then rearrange, by 15.2 amu^½ Å in mass-weighted distance, and give 0.90 eV to phonons, so the emission peaks at 1.45 eV. Of that relaxation, 0.24 eV is the correction for the cell's size, mostly for the ions' polarisation beyond it. The motion and its forces are only those within the cell. An atom moves by 1.5 Å or more, so that distance is too long if a like site lies nearer. By the forces that set off that motion, the phonons' mean energy is 107 meV, and so the Huang–Rhys factor is 8.4. That makes the band 0.73 eV wide at half its height in the cold, and 0.74 eV at 300 K. The two states' parabolas cross 0.58 eV up, which is the classical barrier to capture without light. Any error in HSE06's gap passes into these energies. This capture is at the level (0/−1), 2.35 eV above the valence-band top and 2.13 eV below the conduction-band bottom. That isn't among the levels above, since the state at a charge of 0 misses being stable by 0.05 eV where it comes nearest. In that state, with one unpaired electron and 86% of the atoms' spin on two S, one S atom nearby moves 1.9 Å, into the empty site, and then has 1 S at 2.04 Å and 1 P at 2.17 Å.", "At a charge of +3 and −3 at least one starting structure didn't settle, or rearranged the whole cell, and is left out.", "These further numbers aren't settled. States at a charge of +3 and −2 aren't counted, since the whole cell rearranged. If they are counted, then by r²SCAN+rVV10's own states, at +3, +1, 0, −1, −2 and −3, the metastable (−2/−3) lies 1.33 eV below the conduction-band bottom, the uncounted state at a charge of +3 misses being stable by 0.24 eV and the uncounted state at a charge of −2 misses being stable by 0.33 eV.", "At a charge of +1 it has in effect become S on P's site beside a vacancy of S. No barrier to that change was calculated, so a plain vacancy may persist, with other levels. Only the nearest neighbours are listed, so longer bonds may be left out."], "on_the_method": {"known_error": "This sort of defect wasn't checked systematically, but donors' levels deeper than 0.1 eV were 0.4 eV from measured ones on average, and anion vacancies' 0.6 eV; formation energies were 0.5 eV off for Schottky and Frenkel pairs, nearly all in halides, and a like calculation of neutral oxygen vacancies was 0.8 eV off."}}, "run_times": {"this_property": ["Our DFT code, r²SCAN single point, 2 runs (70 atoms): 6 s (15 k-points) and 23 s (63 k-points) on 16 vCPUs (AMD EPYC).", "Our DFT code, r²SCAN single point with band energies, 4 runs (70 atoms): from 25 s (15 k-points, bands at 30 k-points) to 36 s (15 k-points, bands at 59 k-points) on 16 vCPUs, summing to 1.9 min.", "Our DFT code, HSE06 single point with band energies (70 atoms, 9 k-points, bands at 4 k-points): 3.7 min on 32 vCPUs (Intel Xeon).", "Our DFT code, r²SCAN DFPT Γ-point phonons, permittivity and Born charges with their ground state (70 atoms, 15 k-points, further k-points of its own for the field's response): 3.0 min on 16 vCPUs (Intel Xeon).", "pydefect, finite-size charge corrections, 31 runs: 2 to 3 s each on 4 vCPUs (AMD EPYC), summing to 82 s.", "Its runs, timed or not, include those on the perfect crystal, and any on an element, but not those behind its hull of competing phases."]}}